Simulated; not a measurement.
{"subject": "a clean grain boundary", "material": "Al (fcc)", "boundary": "Σ9 (771)/(-5-57)[1-10] asymmetric tilt boundary", "method": "Plane-wave PAW DFT in our DFT code, at 0 K, without vibrations or spin–orbit coupling. The cell is a periodic bicrystal of 70 atoms, with two equivalent boundaries about 15 Å apart. r²SCAN relaxed its atoms (to 0.01 eV/Å, from a shaken start in place of the program's test for saddles) and its third vector, with the other two held at r²SCAN's bulk lattice. The boundary's energy is the bicrystal's excess over the perfect crystal, on the same k-points in the plane. The work of separation is the energy to part one boundary into two faces in the same repeat, so it has no plastic work and no larger reconstruction. The faces are as the cut leaves them, and may keep part of the boundary. r²SCAN relaxed the faces on a coarser mesh, and their energy is on the bicrystal's. The values in PBEsol and RPBE are single points on r²SCAN's structures, scaled evenly to each method's own bulk volume. The bicrystal's mesh has 90 k-points, a Gaussian smearing of 0.15 eV is extrapolated to none, and the smooth cutoff's middle is 450 eV in r²SCAN, 450 eV in PBEsol and 450 eV in RPBE. The search for lower electronic states was on for these energies.", "search": "Potentials only proposed the structures. 919 trials, many with annealing, varied the grains' slide and the boundary's number of atoms, in repeats of up to 2 coincidence cells. Most ran on the learned potential NEP89, and the learned potential PET-MAD ranked the best. The first two searches, which were independent, ended on the same energy. r²SCAN relaxed 4 candidates, and this is the lowest that ended soundly, or the simplest within 0.003 J/m² plus 0.7% of it. The cut is the weakest that the potential found among 40 flat and wavy ones, with the two weakest compared in r²SCAN.", "lab_check": "This sort missed its lab check, of clean boundaries in metals. The median of three of our higher-energy boundaries stood for a polycrystal. The energies were measured hot, and ours are at 0 K. Works of separation are unchecked.", "our_tests": "These are of samples from all our crystals. Of 62 boundaries searched again, about three times as long and from other seeds, 4 fell by 3 to 5% in energy and no other by over 1%. In 30, grains 1.7 times as thick changed the energy by 1.3% on average (at most 6.5%), and the excess volume by 0.03 Å (10% of its mean). Relaxing 13 again, with no symmetry and the program's own tolerances and test for saddles, left 12 within 0.5%, while one grain of the other transformed. On six, VASP's r²SCAN was within 3% of our DFT code's in the work of separation, and in the energy within 4%, or 0.003 J/m² for a twin of 0.02.", "geometry": {"disorientation_deg": 38.9, "lower_grain's_directions": {"x": "[1-10]", "y": "[1 1 -14]"}, "r²SCAN_lattice_constants_A": [3.995, 3.995, 3.995], "in_series": ["the misorientation of the (114) twin, on other planes through [1-10], at 64.8° (the plane's inclination to (114))"]}, "boundary_energy_J_m2": {"r²SCAN": 0.592, "PBEsol": 0.51, "RPBE": 0.446}, "work_of_separation_J_m2": {"r²SCAN": 1.53, "PBEsol": 1.7, "RPBE": 1.26}, "agreement": "The methods agree on the sign of the boundary's energy, and span 25% of r²SCAN's value. The methods agree on the sign of the work of separation, and span 29% of r²SCAN's value.", "r²SCAN_plain_faces": {"about": "r²SCAN relaxed the perfect crystal's slab, 14 Å thick or more and in its smallest repeat, at the flat cut on this plane that the potential found weakest. Where the grains' planes differ, it's the mean of their two slabs. The work to those faces is the work of that cleaving less the boundary's energy.", "work_of_cleaving_the_perfect_crystal_J_m2": 2.11, "work_of_separation_to_those_faces_J_m2": 1.51}, "r²SCAN_form": {"about": "A bond joins atoms within 3.41 Å. An atom is disturbed if its nearest shells, of twelve or more atoms, lie, as a root mean square, over a tenth of the shortest bond from their places in either grain. A hole's radius is the distance from its middle to the nearest nucleus. Counts are for one boundary.", "excess_volume_A3_per_A2": 0.45, "repeat_in_coincidence_cells": 1, "repeat's_area_A2": 39.7, "the_boundary's_plane_is": "no mirror or glide plane", "disturbed_atoms_per_nm2": 30.2, "net_bonds_missing_per_nm2": 20.2, "bonds_cut_in_separation_per_nm2": 37.8, "shortest_distances_A": {"bicrystal": {"Al–Al": 2.57}, "bulk": {"Al–Al": 2.82}}, "roomiest_hole's_radius_A": {"bicrystal": 2.19, "bulk": 2.0}}, "r²SCAN_sites": {"about": "The 12 most disturbed of the boundary's unlike sites, and then the bulk's.", "columns": ["element", "height_over_the_boundary_A", "in_each_repeat", "bonds", "shortest_bond_A", "mean_bond_A", "voronoi_volume_A3"], "rows": [["Al", -0.35, 1, 10, 2.75, 2.83, 17.7], ["Al", -0.89, 1, 10, 2.76, 2.8, 17.1], ["Al", 0.21, 1, 12, 2.82, 2.92, 17.8], ["Al", 1.03, 1, 10, 2.57, 2.8, 17.1], ["Al", 1.27, 1, 11, 2.76, 2.81, 16.7], ["Al", -1.46, 1, 10, 2.57, 2.77, 16.4], ["Al", 1.5, 1, 11, 2.81, 2.87, 17.9], ["Al", 2.28, 1, 10, 2.77, 2.84, 18.2], ["Al", 2.01, 1, 11, 2.75, 2.8, 16.2], ["Al", -1.38, 1, 11, 2.82, 2.88, 18.1], ["Al", -1.95, 1, 11, 2.79, 2.83, 17.0], ["Al", -2.47, 1, 11, 2.77, 2.82, 17.0], ["Al", "bulk", null, 12, 2.82, 2.82, 15.9]]}, "r²SCAN_other_forms": [{"repeat_in_coincidence_cells": 1, "boundary_energy_J_m2": 0.605, "excess_volume_A3_per_A2": 0.42}, {"repeat_in_coincidence_cells": 1, "boundary_energy_J_m2": 0.613, "excess_volume_A3_per_A2": 0.44}], "r²SCAN_structure": {"about": "The relaxed bicrystal, in Cartesian Å. One boundary lies at z = 14.50, and the other at about 0.", "cell": [[2.825, 0.0, 0.0], [1.412, 14.052, 0.0], [0.0, -0.828, 29.009]], "atoms": ["Al 0.71 4.32 0.34", "Al 0.71 0.34 0.88", "Al 2.12 6.55 1.37", "Al 2.12 10.41 1.45", "Al 2.12 2.50 1.94", "Al 3.53 12.56 2.46", "Al 3.53 8.53 2.83", "Al 0.71 4.66 3.13", "Al 0.71 0.66 3.65", "Al 2.12 10.70 4.14", "Al 2.12 6.72 4.39", "Al 2.12 2.81 4.77", "Al 3.53 12.85 5.26", "Al 3.53 8.84 5.67", "Al 0.71 4.91 6.00", "Al 0.71 0.93 6.43", "Al 2.12 10.99 6.91", "Al 2.12 7.03 7.25", "Al 2.12 3.06 7.59", "Al 3.53 13.12 8.06", "Al 3.53 9.14 8.50", "Al 0.71 5.21 8.83", "Al 0.71 1.21 9.24", "Al 2.12 11.25 9.73", "Al 2.12 7.33 10.11", "Al 2.12 3.35 10.35", "Al 3.53 13.39 10.85", "Al 3.53 9.39 11.37", "Al 0.71 5.53 11.66", "Al 0.71 1.49 12.03", "Al 2.12 11.56 12.56", "Al 2.12 3.64 13.04", "Al 2.12 7.50 13.13", "Al 2.12 -0.34 13.62", "Al 3.53 9.73 14.16", "Al 0.71 5.53 14.71", "Al 2.12 3.02 15.54", "Al 0.71 0.63 15.78", "Al 3.53 12.22 16.00", "Al 2.12 9.84 16.51", "Al 3.53 7.46 16.79", "Al 2.12 5.09 17.29", "Al 0.71 2.64 17.85", "Al 2.12 0.20 18.15", "Al 2.12 11.85 18.48", "Al 3.53 9.44 18.92", "Al 2.12 7.04 19.29", "Al 0.71 4.65 19.74", "Al 2.12 2.21 20.22", "Al 0.71 -0.21 20.55", "Al 3.53 11.43 20.90", "Al 2.12 9.01 21.33", "Al 3.53 6.61 21.75", "Al 2.12 4.21 22.18", "Al 0.71 1.79 22.60", "Al 2.12 -0.62 22.96", "Al 2.12 11.01 23.29", "Al 3.53 8.57 23.76", "Al 2.12 6.18 24.22", "Al 0.71 3.78 24.58", "Al 2.12 1.37 25.03", "Al 2.12 13.02 25.35", "Al 3.53 10.58 25.65", "Al 2.12 8.13 26.22", "Al 0.71 5.76 26.72", "Al 2.12 3.39 26.99", "Al 0.71 1.01 27.50", "Al 3.53 12.59 27.73", "Al 2.12 10.20 27.97", "Al 3.53 7.70 28.79"]}, "run_times": ["search for the boundary's low forms, on the learned potential NEP89 (in LAMMPS) and the learned potential PET-MAD, 2 runs: 304 to 369 s each on 16 vCPUs (AMD EPYC).", "r²SCAN relaxation of the bulk, in our DFT code (1 atoms): 8 s on 16 vCPUs (AMD EPYC).", "r²SCAN relaxation of one form of the boundary, with single points of it and of the perfect crystal, in our DFT code, 4 runs (70 to 71 atoms): 192 to 258 s each on 16 vCPUs (AMD EPYC 9755, Intel Xeon).", "r²SCAN single points of the bicrystal and the perfect crystal, in our DFT code, 3 runs (37 to 70 atoms): 337 to 598 s each on 16 vCPUs (Intel Xeon, Intel Xeon 6975P-C).", "search for the weakest cut, on the learned potential PET-MAD (70 atoms): 97 s on 16 vCPUs (AMD EPYC).", "r²SCAN relaxation and single point of the cleaved cell, in our DFT code, 4 runs (35 to 70 atoms): 50 to 410 s each on 16 vCPUs (AMD EPYC, AMD EPYC 9755, Intel Xeon, Intel Xeon 6975P-C).", "PBEsol relaxation of the bulk, in our DFT code (1 atoms): 8 s on 16 vCPUs (AMD EPYC).", "PBEsol single points of the bicrystal and the perfect crystal, in our DFT code (70 atoms): 162 s on 16 vCPUs (AMD EPYC 9755).", "PBEsol single point of the cleaved cell, in our DFT code (70 atoms): 187 s on 16 vCPUs (AMD EPYC).", "RPBE relaxation of the bulk, in our DFT code (1 atoms): 9 s on 16 vCPUs (AMD EPYC).", "RPBE single points of the bicrystal and the perfect crystal, in our DFT code (70 atoms): 266 s on 16 vCPUs (Intel Xeon).", "RPBE single point of the cleaved cell, in our DFT code (70 atoms): 208 s on 16 vCPUs (Intel Xeon).", "search for the perfect crystal's weakest flat cut, on the learned potential PET-MAD (35 atoms): 31 s on 8 vCPUs (AMD EPYC)."]}